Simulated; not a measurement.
{"material": "amorphous SiO₂/largely crystalline HfO₂ with an oxide layer of 50% In and 50% Li", "family": "dipole layers between amorphous silica and largely crystalline hafnia", "design": {"dopant": "Li", "codopant": "In", "share": 50}, "added_cations_1e14_per_cm2": {"In": 3.63, "Li": 3.63}, "method": "Learned potentials made this structure. NEP89 quenched the two films, and PET-MAD relaxed them, and then, with every mass set to 25 u, melted the middle of the stack at 5000 K, held it at 3200 K for 4.5 ps, cooled it to 1400 K in 9 ps and then to 100 K, and relaxed it. r²SCAN at 500 eV (PAW, Γ point, dipole correction) then relaxed it for up to 12 steps, towards 0.12 eV/Å. Atoms tagged 0 stayed where the potentials put them, and those tagged 2 moved as one body. The undoped stacks' and crystalline oxides' values were calculated beforehand in the DFT code, with the same PAW files. A threshold shift is the vacuum step of a blank, which is the same stack with a layer of HfO₂, less this stack's.", "check_against_measurements": "This method missed its check: for six elements, differences between mean shifts were 0.32 V off, where 0.25 was allowed and predicting no change gives 0.44. That supports a large change's direction, and not its size. The other quantities are unchecked. No measured shift was compared for In. No measured shift was compared for Li.", "limits": "There is no silicon channel, gate metal or fixed charge, and the layer was put at the interface by hand. The potentials have no explicit long-range electrostatics. PET-MAD's energies favour large dipoles more than r²SCAN's do, so it probably exaggerates differences between layers. The slab's free faces can set its gap. The melt's height is fixed by an assumed volume for each oxide, which the added thickness mostly repeats.", "note": "This is one small glass. Its step scatters from glass to glass by 0.6 to 1.2 V, depending on the layer, so only the mean of many is a prediction. A state's shares are as the DFT code divides it among the atoms, and another division would give other shares.", "zero_of_the_shifts": "The blank only adds HfO₂ to HfO₂, which should shift nothing, yet its vacuum step lies 0.26 ± 0.05 V from that of the stack with no layer, for an unknown cause. So the zero of these shifts is unsure by about that much, and those from the blank were mostly more negative than the measured ones.", "threshold_shift_of_all_cells_V": {"mean": -0.662, "standard_error": 0.074, "cells": 127, "mean_from_the_stack_with_no_layer": -0.394}, "r2SCAN": {"vacuum_step_hafnia_less_silica_eV": -0.978, "slab_gap_eV": 3.192, "highest_filled_state_shares": {"Si": 0.01, "O": 0.94, "Hf": 0.03, "In": 0.01, "Li": 0.01}, "lowest_empty_state_shares": {"Si": 0.02, "O": 0.55, "Hf": 0.09, "In": 0.32, "Li": 0.01}, "threshold_shift_V": -1.044, "largest_force_left_eV_per_angstrom": 0.496, "dopants": {"In": {"effective_coordination_number": 5.02, "oxygen_bond_angstrom": 2.17, "share_of_its_oxygens_on_Si": 0.33, "share_of_its_oxygens_on_Hf": 0.83}, "Li": {"effective_coordination_number": 3.09, "oxygen_bond_angstrom": 1.919, "share_of_its_oxygens_on_Si": 0.36, "share_of_its_oxygens_on_Hf": 0.86}}, "Si_O_Si_bridges": 43, "oxygens_on_one_Si": 10, "O_O_bonds": 0}, "structure_from_the_learned_potentials": {"cell_angstrom": [10.5, 10.5, 28.0], "elements": "Si O Si O Si O Si Si O O O Si O Si O O O Si O O O O Si O Si O O O O Si O O O O O O Si Si Si Si Si O O O O O Si O O O O O O O O O Si O O O Si Si O O O Si O Si O O Si Si O O Hf Hf O O Hf O Hf O O O O Hf Hf O Hf O Hf O O Hf O O O O O Hf O Hf O O O O Hf O O O O Hf O O Hf O O Hf Hf O O Hf O Hf Hf O Hf O O O Hf O O O Hf O O O O O O Hf Hf O In O Li O O Li O O O In O Li O In In Li", "tags": "0101000011111101111111011001100100101110100001111000001000010100110100101212211221211221122211122111212111112212111122111222121212212212221212221111111111111111", "positions_angstrom": [[3.743, 9.258, 7.199], [6.006, 2.664, 10.867], [0.996, 9.025, 6.357], [4.085, 4.305, 10.237], [5.669, 6.847, 7.365], [3.729, 0.395, 7.412], [1.188, 6.043, 6.038], [9.689, 3.949, 5.807], [0.107, 1.273, 11.823], [1.783, 7.653, 12.926], [5.857, 2.0, 13.621], [8.708, 1.208, 9.31], [1.418, 7.835, 10.323], [0.504, 4.891, 11.388], [6.398, 7.084, 8.79], [7.341, 8.796, 11.661], [2.08, 4.788, 11.84], [6.899, 7.313, 12.089], [0.346, 4.614, 9.818], [8.668, 0.081, 10.504], [6.163, 4.513, 12.963], [10.268, 3.763, 12.26], [3.985, 4.706, 6.159], [8.277, 2.313, 12.796], [3.102, 3.622, 11.316], [5.349, 4.508, 5.234], [6.988, 3.467, 7.067], [8.566, 10.165, 13.505], [2.314, 0.228, 12.566], [10.188, 5.199, 8.472], [9.614, 4.097, 7.434], [8.98, 2.562, 10.197], [8.946, 6.193, 8.757], [3.477, 3.138, 6.398], [10.393, 6.298, 11.823], [4.702, 2.614, 8.48], [5.758, 3.056, 12.421], [8.661, 9.695, 11.941], [5.411, 3.552, 9.616], [4.295, 1.884, 7.095], [2.348, 0.657, 14.161], [2.595, 9.152, 6.05], [4.532, 5.652, 7.41], [8.241, 4.316, 5.101], [0.747, 9.041, 7.968], [4.044, 3.083, 12.518], [0.667, 7.728, 11.773], [7.593, 6.306, 11.015], [10.065, 8.87, 11.865], [8.18, 1.117, 6.063], [0.695, 7.567, 5.691], [9.844, 1.242, 8.072], [0.072, 10.287, 5.869], [0.232, 5.026, 5.22], [1.701, 10.407, 10.033], [2.716, 5.594, 5.634], [6.854, 4.629, 5.916], [5.634, 1.477, 6.283], [7.288, 1.22, 8.474], [2.266, 2.334, 10.8], [9.772, 1.103, 6.421], [9.449, 2.435, 11.754], [5.046, 8.304, 6.862], [3.22, 8.6, 8.592], [6.616, 4.594, 9.293], [7.43, 6.01, 9.45], [6.85, 6.189, 6.426], [1.756, 8.983, 9.241], [0.929, 5.877, 7.649], [10.278, 2.436, 5.623], [1.596, 0.924, 11.285], [7.044, 1.832, 6.978], [6.84, 0.796, 18.844], [3.101, 3.02, 20.886], [4.184, 2.734, 14.787], [1.852, 6.512, 22.472], [5.956, 4.767, 22.896], [3.912, 0.525, 14.65], [3.244, 9.906, 18.827], [0.706, 4.763, 22.899], [1.853, 3.015, 22.472], [7.28, 8.735, 17.572], [8.351, 3.014, 20.887], [9.68, 1.194, 19.131], [0.694, 5.068, 15.034], [9.764, 8.262, 21.368], [7.103, 3.015, 22.473], [1.022, 3.234, 17.876], [2.925, 2.888, 18.575], [0.708, 8.263, 22.893], [4.515, 8.267, 21.368], [5.63, 10.016, 21.083], [9.991, 2.443, 15.905], [5.43, 6.069, 14.053], [1.991, 0.808, 18.104], [0.708, 1.265, 22.895], [8.35, 6.518, 20.886], [5.988, 3.159, 15.805], [8.792, 4.905, 17.995], [6.901, 4.67, 17.025], [3.149, 4.768, 22.844], [2.323, 6.645, 18.619], [0.378, 6.511, 21.083], [8.355, 4.396, 15.565], [0.551, 6.117, 17.842], [1.85, 8.534, 18.934], [5.727, 1.503, 17.36], [4.546, 8.214, 19.285], [0.38, 3.015, 21.082], [3.099, 10.014, 20.885], [7.151, 0.727, 16.008], [9.765, 4.763, 21.369], [3.378, 4.806, 18.861], [6.815, 6.34, 18.341], [0.209, 1.258, 17.397], [4.252, 1.324, 19.209], [8.4, 1.268, 22.844], [1.851, 10.013, 22.47], [8.381, 10.102, 18.747], [3.822, 2.462, 16.824], [4.602, 9.819, 17.196], [9.765, 1.265, 21.369], [5.957, 1.265, 22.898], [7.101, 6.516, 22.471], [5.526, 7.682, 17.613], [3.15, 8.265, 22.843], [8.824, 6.994, 17.981], [3.149, 1.267, 22.838], [9.433, 8.36, 19.263], [8.397, 4.766, 22.841], [4.515, 4.766, 21.369], [5.885, 6.236, 16.03], [8.4, 8.266, 22.844], [8.349, 10.016, 20.887], [10.285, 4.4, 16.689], [5.629, 3.015, 21.084], [3.1, 6.515, 20.886], [5.958, 8.268, 22.895], [6.256, 3.267, 18.244], [0.376, 10.014, 21.082], [7.33, 6.943, 13.625], [4.517, 1.265, 21.367], [7.103, 10.015, 22.473], [5.629, 6.517, 21.081], [7.775, 2.341, 14.782], [3.422, 7.291, 17.044], [7.17, 2.535, 19.579], [3.889, 7.526, 14.398], [9.548, 10.187, 17.011], [3.677, 8.102, 12.525], [8.974, 7.431, 16.056], [2.099, 2.247, 14.353], [1.577, 10.113, 15.149], [8.367, 9.417, 15.45], [3.828, 4.761, 14.546], [8.685, 6.148, 14.641], [5.288, 7.138, 12.221], [2.24, 6.146, 14.336], [3.358, 9.092, 15.654], [0.548, 3.255, 14.205]]}, "structure_after_r2SCAN": {"cell_angstrom": [10.5, 10.5, 28.0], "elements": "Si O Si O Si O Si Si O O O Si O Si O O O Si O O O O Si O Si O O O O Si O O O O O O Si Si Si Si Si O O O O O Si O O O O O O O O O Si O O O Si Si O O O Si O Si O O Si Si O O Hf Hf O O Hf O Hf O O O O Hf Hf O Hf O Hf O O Hf O O O O O Hf O Hf O O O O Hf O O O O Hf O O Hf O O Hf Hf O O Hf O Hf Hf O Hf O O O Hf O O O Hf O O O O O O Hf Hf O In O Li O O Li O O O In O Li O In In Li", "tags": "0101000011111101111111011001100100101110100001111000001000010100110100101212211221211221122211122111212111112212111122111222121212212212221212221111111111111111", "positions_angstrom": [[3.743, 9.258, 7.199], [6.096, 2.605, 10.719], [0.996, 9.025, 6.357], [4.124, 4.325, 10.206], [5.669, 6.847, 7.365], [3.729, 0.395, 7.412], [1.188, 6.043, 6.038], [9.689, 3.949, 5.807], [0.028, 1.448, 11.719], [1.751, 7.742, 13.162], [5.937, 1.821, 13.481], [8.706, 1.255, 9.268], [1.572, 7.998, 10.489], [0.568, 4.962, 11.384], [6.398, 7.084, 8.79], [7.374, 8.831, 11.542], [2.122, 4.743, 11.832], [6.934, 7.352, 11.98], [0.377, 4.658, 9.818], [8.699, 0.148, 10.459], [6.269, 4.427, 12.891], [10.164, 3.893, 12.201], [3.985, 4.706, 6.159], [8.038, 2.49, 12.492], [3.187, 3.607, 11.311], [5.349, 4.508, 5.234], [6.988, 3.467, 7.067], [8.503, 10.3, 13.398], [2.09, 0.218, 12.473], [10.188, 5.199, 8.472], [9.614, 4.097, 7.434], [8.958, 2.674, 10.04], [8.946, 6.193, 8.757], [3.477, 3.138, 6.398], [10.508, 6.389, 11.809], [4.702, 2.614, 8.48], [6.088, 2.919, 12.311], [8.668, 9.753, 11.865], [5.431, 3.564, 9.585], [4.295, 1.884, 7.095], [2.27, 0.786, 14.001], [2.595, 9.152, 6.05], [4.532, 5.652, 7.41], [8.241, 4.316, 5.101], [0.747, 9.041, 7.968], [4.227, 3.027, 12.397], [0.743, 7.832, 11.91], [7.692, 6.31, 10.99], [10.075, 8.932, 11.888], [8.18, 1.117, 6.063], [0.695, 7.567, 5.691], [9.844, 1.242, 8.072], [0.072, 10.287, 5.869], [0.232, 5.026, 5.22], [1.615, 10.521, 9.911], [2.716, 5.594, 5.634], [6.854, 4.629, 5.916], [5.634, 1.477, 6.283], [7.288, 1.22, 8.474], [2.299, 2.36, 10.767], [9.772, 1.103, 6.421], [9.369, 2.599, 11.603], [5.046, 8.304, 6.862], [3.22, 8.6, 8.592], [6.63, 4.612, 9.261], [7.443, 6.014, 9.437], [6.85, 6.189, 6.426], [1.766, 9.035, 9.254], [0.929, 5.877, 7.649], [10.278, 2.436, 5.623], [1.507, 1.009, 11.186], [7.044, 1.832, 6.978], [6.974, 0.76, 18.607], [3.239, 2.835, 20.525], [4.296, 2.718, 14.544], [1.99, 6.327, 22.111], [6.093, 4.581, 22.535], [3.833, 0.489, 14.36], [3.267, 9.708, 18.496], [0.843, 4.578, 22.538], [1.99, 2.829, 22.111], [7.263, 8.683, 17.234], [8.488, 2.828, 20.525], [9.854, 0.965, 18.719], [0.723, 5.02, 14.93], [9.902, 8.077, 21.007], [7.24, 2.829, 22.112], [1.051, 2.973, 17.443], [2.912, 2.68, 18.249], [0.846, 8.078, 22.532], [4.652, 8.081, 21.007], [5.767, 9.831, 20.722], [9.948, 2.249, 15.504], [5.44, 6.008, 13.837], [2.043, 0.634, 17.866], [0.845, 1.08, 22.534], [8.487, 6.332, 20.525], [6.069, 3.022, 15.609], [8.781, 4.646, 17.81], [6.932, 4.55, 16.807], [3.286, 4.583, 22.483], [2.251, 6.452, 18.34], [0.516, 6.326, 20.722], [8.379, 4.259, 15.338], [0.456, 5.895, 17.683], [1.89, 8.342, 18.705], [5.769, 1.419, 17.171], [4.547, 7.947, 18.879], [0.518, 2.83, 20.721], [3.237, 9.828, 20.524], [7.116, 0.549, 15.825], [9.903, 4.577, 21.008], [3.269, 4.634, 18.454], [6.89, 6.27, 18.059], [0.349, 0.976, 16.864], [4.345, 1.114, 18.855], [8.537, 1.083, 22.483], [1.989, 9.828, 22.108], [8.483, 10.015, 18.405], [3.858, 2.312, 16.546], [4.58, 9.568, 16.849], [9.903, 1.08, 21.007], [6.095, 1.079, 22.537], [7.239, 6.33, 22.11], [5.626, 7.59, 17.242], [3.287, 8.079, 22.482], [8.923, 6.775, 17.773], [3.287, 1.081, 22.476], [9.508, 8.24, 18.921], [8.534, 4.58, 22.48], [4.652, 4.581, 21.008], [5.861, 6.089, 15.816], [8.538, 8.08, 22.483], [8.487, 9.831, 20.526], [10.235, 4.175, 16.434], [5.766, 2.83, 20.723], [3.238, 6.33, 20.525], [6.096, 8.082, 22.534], [6.186, 3.217, 18.045], [0.514, 9.828, 20.721], [7.326, 7.068, 13.55], [4.655, 1.079, 21.006], [7.241, 9.83, 22.112], [5.766, 6.332, 20.72], [7.875, 2.092, 14.604], [2.972, 7.086, 16.512], [7.261, 2.487, 19.262], [4.1, 7.576, 14.182], [9.568, 9.989, 16.62], [3.68, 7.913, 12.325], [8.977, 7.228, 15.858], [2.158, 2.379, 14.109], [1.48, 10.416, 15.152], [8.243, 9.188, 15.221], [3.878, 4.748, 14.408], [8.73, 6.002, 14.407], [5.346, 7.05, 11.983], [2.361, 6.197, 14.697], [3.31, 9.124, 15.272], [0.644, 3.384, 13.92]]}, "run_times": ["melt and quench of 2 cells with the learned potential PET-MAD, 64 runs (160 atoms): 4,083 to 8,524 s each on 4 vCPUs (AMD EPYC).", "r²SCAN relaxation, 127 runs (160 atoms): 105 to 904 s each on 16 vCPUs (AMD EPYC, Intel Xeon).", "HSE06 single point, 4 runs (160 atoms): 442 to 1,433 s each on 16 vCPUs (AMD EPYC, Intel Xeon)."]}